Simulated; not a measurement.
{"formula": "InGa5Al", "space_group": "P4/mmm", "property": "Bader charges", "method": {"name": "r²SCAN, with Bader's analysis of the density", "program": "our DFT code", "known_error": "In our tests on over 100 crystals, our DFT code's and VASP's mean charges of an element differed by 0.01 e in the median, and by about 0.3 e at most, in perchlorates, where our DFT code's match a calculation with all the electrons."}, "notes": ["Sites are numbered by element in the order of the structure's list, and are given only where an element's atoms differ by 0.05 e or more.", "A Bader charge is not an oxidation state: in a salt it's usually smaller, and in an alloy it also counts how the atoms share the space.", "Our own script averages the atoms' charges, and gives any maximum of the density on a bond between two like atoms of a non-metal or metalloid to those atoms.", "Electrons between the atoms, as in an electride, count as an atom's unless the density has a maximum there."], "structure": {"cell": {"a": 4.046, "c": 8.357}, "sites": [["In", "1a", 0, 0, 0], ["Ga", "1b", 0, 0, 0.5], ["Ga", "4i", 0, 0.5, 0.2577], ["Al", "1d", 0.5, 0.5, 0.5]], "relaxed_in": "r²SCAN", "starting_structure": "a calculated one from the Alexandria database"}, "values": {"mean_charges_e": {"In": 0.23, "Ga": -0.2, "Al": 0.76}, "charges_of_unlike_sites_e": {"Ga1": -0.31, "Ga2": -0.17}, "mean_basin_volumes_Å3": {"In": 25.4, "Ga": 19.6, "Al": 13.2}}, "ground_state": {"method": "r²SCAN", "program": "our DFT code", "energy_above_hull_meV_per_atom": 104, "magnetic_order": "none"}, "run_times": {"this_property": ["Our DFT code, r²SCAN single point with Bader charges (7 atoms, 576 k-points): 25 s on 4 vCPUs (Intel Xeon)."]}}